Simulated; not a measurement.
{"formula": "SrIn6Sn5", "space_group": "Immm", "property": "band gap", "method": {"name": "HSE06, without phonons or spin–orbit coupling", "program": "dft", "known_error": "In our tests HSE06 closed several narrow gaps, of up to 0.3 eV, and an optical one of 0.75 eV. A zero can also be false where the real crystal has a lower symmetry."}, "notes": ["The remaining notes are on the crystal's structure and ground state.", "r²SCAN puts grey tin, the reference for Sn, about 0.1 eV per atom too far below white tin, the metal (against the real difference in Mehl et al., arXiv:2010.07168). So a metal's formation energy can be about 0.1 eV too high for each Sn atom, as our fit to measured intermetallics also finds, with a wide scatter. That changes its energy above the hull only where elemental Sn is a competing phase."], "structure": {"cell": {"a": 4.387, "b": 10.287, "c": 14.745}, "sites": [["Sr", "2a", 0, 0, 0], ["In", "4h", 0, 0.2321, 0.5], ["In", "8l", 0, 0.2477, 0.1691], ["Sn", "2d", 0.5, 0, 0.5], ["Sn", "4i", 0, 0, 0.3432], ["Sn", "4j", 0.5, 0, 0.1914]], "relaxed_in": "r²SCAN", "starting_structure": "a calculated one from the Alexandria database"}, "values": {"band_gap_eV": 0.0, "band_gap_with_spin_orbit_eV": null}, "ground_state": {"method": "r²SCAN", "program": "dft", "energy_above_hull_meV_per_atom": 117, "band_gap_eV": 0.0, "band_gap_with_spin_orbit_eV": 0.0, "magnetic_order": "none"}, "notes_on_the_results": {"notes": ["HSE06 with spin–orbit coupling wasn't run, since so plain a metal would have no gap with it either."]}, "run_times": {"this_property": ["HSE06 single point with band energies (12 atoms, 60 k-points, bands at 9 k-points): 35 s on 16 vCPUs (AMD EPYC)."]}}